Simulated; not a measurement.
{"series": "CH2CCHC* → CH2C* + CHC* on Ir(111)", "what_changes": "the layer that covers the face", "about": "These values are gathered from the members' own records, and the series may have further members that aren't given here. A pair of members is compared in the methods that have both. The methods disagree on it if two put it in opposite orders, each by more than any stated margin, and it's otherwise too close to tell if one is within that margin. Signs are counted likewise. A percentage is null where the mean size is within the margin. Agreement between methods doesn't show that they're right.", "quantities": [{"quantity": "the top above the reactants, in eV", "methods_and_checks": ["Plane-wave PAW DFT. rev-vdW-DF2 made the structures and vibrations, from starts that learned potentials proposed, and r²SCAN+rVV10, optB88-vdW and RPBE are single points on those structures. optB88-vdW is close kin to rev-vdW-DF2, so their agreement shows little. RPBE has no dispersion, so it binds large fragments too weakly, to the slab and to each other. A star marks what is adsorbed. Energies are electronic, with no zero-point energy unless they say so. PET-MAD ran with D3 dispersion. A covered cell keeps its whole layer, and no barrier to getting through that is counted. Against 15 barriers of small molecules on Ru, Rh, Ir and NiAl, derived from measurements (three are those of functionals that match molecular beams, one of them RPBE), the mean absolute error was 0.41 eV (46% of the mean size) in rev-vdW-DF2, 0.50 (55%) in r²SCAN+rVV10, 0.35 (39%) in optB88-vdW and 0.16 (18%) in RPBE. On average rev-vdW-DF2 put the 7 from the gas 0.56 eV (77%) too low, the 5 splittings on the surface 0.29 eV (31%) too low and the 3 recombinations 0.28 eV (22%) too high. In rev-vdW-DF2, 29 differences between them of over 0.2 eV (0.87 on average) were 58% off, and 86% had the right sign. So rev-vdW-DF2 missed our pass mark (0.2 eV and 25%, with differences under 50% off and 85% right in sign). RPBE met it. Trends between faces are barely tested. No measured case had a halogen, a precursor or a large ligand, or was on Mo or a silicide. That check is of clean faces. Among spectators only two values were checked, water's binding among O on Ru and CO's barrier to burning among O on Rh (with 0.44 of a layer, against the measured 0.5), and the mean absolute error was 0.18 eV (20% of the mean size) in rev-vdW-DF2, 0.33 (37%) in r²SCAN+rVV10, 0.18 (21%) in optB88-vdW and 0.27 (30%) in RPBE. These are too few for a pass."], "members": [{"member": "none", "rev-vdW-DF2": 1.46, "r²SCAN+rVV10": 1.49, "optB88-vdW": 1.48, "RPBE": 1.47}, {"member": "C*, 4 in the cell, or 3.9 a nm²", "note": "Its own record lists doubts. ", "rev-vdW-DF2": 1.63, "r²SCAN+rVV10": 1.68, "optB88-vdW": 1.64, "RPBE": 1.65}, {"member": "N*, 4 in the cell, or 3.9 a nm²", "rev-vdW-DF2": 1.46, "r²SCAN+rVV10": 1.51, "optB88-vdW": 1.46, "RPBE": 1.46}, {"member": "O*, 4 in the cell, or 3.9 a nm²", "rev-vdW-DF2": 1.44, "r²SCAN+rVV10": 1.48, "optB88-vdW": 1.46, "RPBE": 1.44}], "agreement": {"margin": 0.05, "all methods but RPBE": {"on_each_member's_sign": {"agree": 4, "disagree": 0}, "on_each_pair's_order": {"agree": 3, "disagree": 0, "too_close_to_tell": 3}}, "all methods": {"on_each_member's_sign": {"agree": 4, "disagree": 0}, "on_each_pair's_order": {"agree": 3, "disagree": 0, "too_close_to_tell": 3}}, "r²SCAN+rVV10 against rev-vdW-DF2": {"on_each_member's_sign": {"agree": 4, "disagree": 0}, "on_each_pair's_order": {"agree": 3, "disagree": 0, "too_close_to_tell": 3}, "mean_difference": 0.0425, "mean_absolute_difference_as_percent_of_the_mean_size": 2.8, "mean_absolute_difference_in_changes_between_members_as_percent_of_their_mean_size": 12.3}, "optB88-vdW against rev-vdW-DF2": {"on_each_member's_sign": {"agree": 4, "disagree": 0}, "on_each_pair's_order": {"agree": 3, "disagree": 0, "too_close_to_tell": 3}, "mean_difference": 0.0125, "mean_absolute_difference_as_percent_of_the_mean_size": 0.8, "mean_absolute_difference_in_changes_between_members_as_percent_of_their_mean_size": 12.3}, "RPBE against rev-vdW-DF2": {"on_each_member's_sign": {"agree": 4, "disagree": 0}, "on_each_pair's_order": {"agree": 3, "disagree": 0, "too_close_to_tell": 3}, "mean_difference": 0.0075, "mean_absolute_difference_as_percent_of_the_mean_size": 0.5, "mean_absolute_difference_in_changes_between_members_as_percent_of_their_mean_size": 12.3}}}]}